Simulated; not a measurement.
{"formula": "InSe", "space_group": "R3m", "property": "a dopant's or impurity's charge states, levels and formation energy", "of": {"defect": "interstitial Fe"}, "series": ["Guests between the atoms in InSe (R3m)", "Fe between the atoms in different crystals"], "results": {"r²SCAN+rVV10": {"method": {"name": "r²SCAN+rVV10 supercell at one k-point, searched from several starting structures in PBEsol, corrected for its size, and set against HSE06's band edges, with the energies of the states that are stable or nearly so from a larger supercell of 128 atoms at four k-points", "program": "VASP 6.6.1 for the supercells and the alignment of the band edges, and our DFT code for the host's permittivities, gap in HSE06 and competing phases, with our own scripts for the search, the relaxations and the size correction", "known_error": "As it's run here, against 10 measured levels of interstitials (all in Si or Ge), this method was 0.08 eV off on average, or 7% of the gap (18% at worst), where guessing mid-gap is 27% off. Any that it didn't find in the gap (2) count as at its edge. That passed our mark. The tests of the method as it's run here weren't blind: the calculation, and our rules for which values count, were refined after results on those cases had been seen, though nothing was fitted to them. Formation energies were checked only for 8 interstitial 3d metals in Si, and were 0.43 eV (16%) from measured ones on average, and mostly too low.", "formation_energies": "They are VASP's, all lowered by 0.02 eV, which is our DFT code's difference from it on single points at a charge of +1, each with its own elements. That is because VASP's PAW files here are lighter."}, "values": {"host_band_gap_in_HSE06_eV": 1.16, "stable_charges": [2, 1, 0], "transition_levels": [{"charges": "+2/+1", "above_valence_band_eV": 0.4, "below_conduction_band_eV": 0.76}, {"charges": "+1/0", "above_valence_band_eV": 0.96, "below_conduction_band_eV": 0.19}], "formation_energy_with_fermi_level_at_valence_band_top_eV": {"+3": 1.8, "+2": 0.88, "+1": 1.28, "0": 2.24, "-1": 3.69}, "formation_energy_with_fermi_level_in_mid_gap_eV": 1.85, "growth_for_these_energies": {"favours_the_defect": "most", "chemical_potentials_from_elements_at_0_K_eV": {"Fe": 0.0}, "in_equilibrium_with": ["elemental Fe"]}, "unpaired_electrons": {"+2": 4, "+1": 3, "0": 2}, "capture_of_a_carrier": {"charge_before": 2, "captures": "electron", "zero_phonon_line_eV": 0.76, "relaxation_energy_eV": 0.09, "mean_phonon_energy_meV": null, "huang_rhys_factor": null, "classical_barrier_to_nonradiative_capture_eV": null, "emission_peak_if_radiative_eV": 0.66, "emission_width_at_300_K_eV": 0.16}}, "bader_charges": {"method": "Bader's partition of r²SCAN+rVV10's density in our DFT code, on VASP's structures and spins, in units of e. They are usually much smaller than formal charges.", "by_the_cell's_charge": {"+2": {"guest": 1.06, "nearest_neighbours": [{"element": "In", "count": 1, "mean_charge": 0.69, "in_the_perfect_crystal": 0.77}, {"element": "Se", "count": 6, "mean_charge": -0.83, "in_the_perfect_crystal": -0.77}]}, "+1": {"guest": 0.77, "nearest_neighbours": [{"element": "In", "count": 1, "mean_charge": 0.68, "in_the_perfect_crystal": 0.77}, {"element": "Se", "count": 6, "mean_charge": -0.82, "in_the_perfect_crystal": -0.77}]}, "0": {"guest": 0.0, "nearest_neighbours": [{"element": "In", "count": 6, "mean_charge": 0.74, "in_the_perfect_crystal": 0.77}, {"element": "Se", "count": 2, "mean_charge": -0.7, "in_the_perfect_crystal": -0.77}]}}}, "second_code": {"method": "Our DFT code repeated the stable states in r²SCAN+rVV10 as single points on VASP's structures and spins, with its own PAW files and its own energies of the elements. It then searched each for a lower electronic state, with the spin free and the atoms held. The structures, the band edges, any change in a larger supercell and any hydrogen-like estimate are taken from the first calculation, so those aren't checked.", "levels_above_valence_band": {"(+2/+1)": {"VASP_eV": 0.4, "dft_eV": 0.43, "difference_as_percent_of_the_gap": 3.0}, "(+1/0)": {"VASP_eV": 0.96, "dft_eV": 0.97, "difference_as_percent_of_the_gap": 0.9}}, "formation_energy_from_the_elements_in_mid_gap": {"VASP_eV": 1.87, "dft_eV": 1.85, "difference_as_percent": -1.1}, "search_by_charge": {"+2": "It found no state more than 0.05 eV lower.", "+1": "It found no state more than 0.05 eV lower.", "0": "It found no state more than 0.05 eV lower."}}}, "HSE06": {"method": {"name": "HSE06 supercell at one k-point, with the atoms relaxed from where r²SCAN+rVV10 left them after a search in PBEsol, and also from where the other hybrid did, and corrected for its size, with r²SCAN+rVV10's changes of energy in a larger supercell of 128 atoms at four k-points", "program": "Our DFT code, after the semilocal runs in VASP 6.6.1, with our own scripts for the search, the relaxations and the size correction", "known_error": "As it's run here, against 9 measured levels of interstitials (all in Si or Ge), this method was 0.13 eV off on average, or 12% of the gap (28% at worst), where guessing mid-gap is 26% off. Any that it didn't find in the gap (2) count as at its edge. That missed our pass mark, since it lacked over a fifth of the levels. It gave no value for 1 more. The tests of the method as it's run here weren't blind: the calculation, and our rules for which values count, were refined after results on those cases had been seen, though nothing was fitted to them."}, "values": {"host_band_gap_eV": 1.15, "stable_charges": [2, 1, 0], "further_charges_may_be_stable": true, "transition_levels": [{"charges": "+2/+1", "above_valence_band_eV": 0.68, "below_conduction_band_eV": 0.46}, {"charges": "+1/0", "above_valence_band_eV": null, "below_conduction_band_eV": null}], "capture_of_a_carrier": {"charge_before": 1, "captures": "hole", "zero_phonon_line_eV": 0.68, "relaxation_energy_eV": 0.14, "mean_phonon_energy_meV": null, "huang_rhys_factor": null, "classical_barrier_to_nonradiative_capture_eV": null, "emission_peak_if_radiative_eV": 0.54, "emission_width_at_300_K_eV": 0.2}}}, "DD-RSH-CAM": {"method": {"name": "DD-RSH-CAM supercell at one k-point, with the atoms relaxed from where r²SCAN+rVV10 left them after a search in PBEsol, and also from where the other hybrid did, and corrected for its size, with r²SCAN+rVV10's changes of energy in a larger supercell of 128 atoms at four k-points", "program": "Our DFT code, after the semilocal runs in VASP 6.6.1, with our own scripts for the search, the relaxations and the size correction", "known_error": "As it's run here, against 9 measured levels of interstitials (all in Si or Ge), this method was 0.23 eV off on average, or 20% of the gap (54% at worst), and mostly too high, where guessing mid-gap is 26% off. Any that it didn't find in the gap (2) count as at its edge. That missed our pass mark, since it lacked over a fifth of the levels. It gave no value for 1 more. The tests of the method as it's run here weren't blind: the calculation, and our rules for which values count, were refined after results on those cases had been seen, though nothing was fitted to them."}, "values": {"host_band_gap_eV": 1.45, "stable_charges": [2, 1, 0], "transition_levels": [{"charges": "+2/+1", "above_valence_band_eV": 1.2, "below_conduction_band_eV": 0.25}, {"charges": "+1/0", "above_valence_band_eV": 1.35, "below_conduction_band_eV": 0.1}], "capture_of_a_carrier": {"charge_before": 1, "captures": "hole", "zero_phonon_line_eV": 1.2, "relaxation_energy_eV": 0.18, "mean_phonon_energy_meV": 17, "huang_rhys_factor": 10.5, "classical_barrier_to_nonradiative_capture_eV": 1.47, "emission_peak_if_radiative_eV": 1.02, "emission_width_at_300_K_eV": 0.23}}}}, "agreement": "The functionals r²SCAN+rVV10, HSE06 and DD-RSH-CAM agree that this defect can turn positive (a donor level), and that it is stable at a charge of +2, +1 and 0. A level counts here however deep it is, and needn't dope the crystal. Further charges may be stable in HSE06. Of the levels that can be compared, (+2/+1) differs most: r²SCAN+rVV10, HSE06 and DD-RSH-CAM put it 34%, 59% and 83% of the way up their gaps, and differ by 49% of the gap. Levels that aren't settled in HSE06 are left out of this comparison, and may differ more. These results aren't independent: the hybrids start from r²SCAN+rVV10's structures and spins, or from each other's, and try no other charge, and r²SCAN+rVV10 takes HSE06's band edges. At a charge of +1 their spins differ, with a net moment of 3 μB in r²SCAN+rVV10, 3 μB in HSE06 and 5 μB in DD-RSH-CAM. At a charge of 0 their spins differ, with a net moment of 2 μB in r²SCAN+rVV10 and 4 μB in DD-RSH-CAM.", "formation_energy_from_the_elements_in_mid_gap": {"about": "The guest comes from its element at 0 K, and any atom that it replaces returns to its own, so no compound limits their chemical potentials. The Fermi level is in the middle of HSE06's gap, and each method has its own lowest charge there. The elements have r²SCAN's structures and magnetic orders in each method, but for weak moments and moves worth under 0.05 eV, and any change that r²SCAN found in a larger supercell is added in each. Unless it's noted otherwise, the r²SCAN and rev-vdW-DF2 values are VASP's, shifted by our DFT code's difference from it on single points in r²SCAN. The HSE06 value comes from the same code and supercells as its levels, with no dispersion forces. The rev-vdW-DF2 value comes from single points in VASP on r²SCAN's structures and spins, at each charge within 0.5 eV of the lowest in r²SCAN. HSE06's and rev-vdW-DF2's formation energies haven't been checked against measurements. The charge in mid-gap is +1 in r²SCAN+rVV10, +2 in HSE06, +1 in rev-vdW-DF2. HSE06's value rests on elemental Fe, and a hybrid is poorly suited to a magnetic metal.", "r²SCAN+rVV10": {"program": "VASP, shifted towards our DFT code", "charge": 1, "energy_eV": 1.85}, "HSE06": {"program": "our DFT code", "charge": 2, "energy_eV": 1.1, "by_charge_with_fermi_level_at_valence_band_top_eV": {"+2": -0.05, "+1": 0.63}}, "rev-vdW-DF2": {"program": "VASP, shifted towards our DFT code", "charge": 1, "energy_eV": 2.06}, "agreement": {"on_the_sign": "they agree", "spread_eV": 0.96, "spread_as_percent_of_the_mean_size": 57}}, "explaining_quantities": {"about": "These are for the first supercell, and the charges that came out stable, except those whose energy is only an estimate. Each functional relaxes from the last one's structure, and stops once it's predicted to gain under 8 meV more (16 in r²SCAN, after its first step), so distances may be a few hundredths of an Å off its own minimum, or still the last one's. One k-point can split bonds that should be equal, by as much as 6% for a soft centre in a narrow gap, and so a splitting of that size doesn't show a real distortion. A guest's move off its site may be false too. Orbitals are Kohn–Sham ones at the supercell's one k-point, which misses the band edges, and count from that functional's own valence-band top with no correction for the cell's charge, so they aren't transition levels. The nearest atoms needn't all be bonded.", "host_band_edges_on_r²SCAN+rVV10's_structure_with_the_mean_potentials_aligned": {"r²SCAN+rVV10": {"valence_band_top_eV": 0.0, "conduction_band_bottom_eV": 0.79}, "HSE06": {"valence_band_top_eV": -0.2, "conduction_band_bottom_eV": 0.96}}, "host_static_permittivity_in_r²SCAN_principal_values": [7.6, 10.7, 10.7], "r²SCAN+rVV10": {"moments_and_shares": "within VASP's atomic spheres", "by_charge": {"+2": {"nearest_atoms_Å": {"Se": [2.62, 2.68, 2.69, 2.69, 2.75, 2.84], "In": [3.12]}, "largest_move_of_a_host_atom_Å": 0.39, "the_cell's_moment_μB": 4, "moment_on_the_guest_μB": 3.47, "highest_filled_orbital": {"eV": -0.22, "percent_on_the_guest": 1}, "lowest_empty_orbital": {"eV": 0.43, "percent_on_the_guest": 85}}, "+1": {"nearest_atoms_Å": {"Se": [2.58, 2.65, 2.68, 2.7, 2.71, 2.86], "In": [3.07]}, "largest_move_of_a_host_atom_Å": 0.36, "the_cell's_moment_μB": 3, "moment_on_the_guest_μB": 2.89, "highest_filled_orbital": {"eV": 0.78, "percent_on_the_guest": 88}, "lowest_empty_orbital": {"eV": 1.37, "percent_on_the_guest": 10}}, "0": {"nearest_atoms_Å": {"In": [2.65, 2.65, 2.65, 2.66, 2.66, 2.66], "Se": [3.02, 3.03]}, "largest_move_of_a_host_atom_Å": 0.36, "the_cell's_moment_μB": 2, "moment_on_the_guest_μB": 2.18, "highest_filled_orbital": {"eV": 0.24, "percent_on_the_guest": 84}, "lowest_empty_orbital": {"eV": 1.44, "percent_on_the_guest": 48}}}}, "HSE06": {"moments_and_shares": "Hirshfeld's and Voronoi's, in our DFT code", "by_charge": {"+2": {"nearest_atoms_Å": {"Se": [2.66, 2.69, 2.72, 2.72, 2.76, 2.85], "In": [3.15]}, "largest_move_of_a_host_atom_Å": 0.4, "the_cell's_moment_μB": 4, "moment_on_the_guest_μB": 3.62, "highest_filled_orbital": {"eV": -0.24, "percent_on_the_guest": 0}, "lowest_empty_orbital": {"eV": 1.56, "percent_on_the_guest": 54}}, "+1": {"nearest_atoms_Å": {"Se": [2.62, 2.7, 2.72, 2.74, 2.75, 2.88], "In": [3.06]}, "largest_move_of_a_host_atom_Å": 0.35, "the_cell's_moment_μB": 3, "moment_on_the_guest_μB": 2.86, "highest_filled_orbital": {"eV": 0.44, "percent_on_the_guest": 81}, "lowest_empty_orbital": {"eV": 1.81, "percent_on_the_guest": 8}}}}, "DD-RSH-CAM": {"moments_and_shares": "Hirshfeld's and Voronoi's, in our DFT code", "by_charge": {"+2": {"nearest_atoms_Å": {"Se": [2.71, 2.72, 2.75, 2.76, 2.77, 2.84], "In": [3.2]}, "largest_move_of_a_host_atom_Å": 0.42, "the_cell's_moment_μB": 4, "moment_on_the_guest_μB": 3.79, "highest_filled_orbital": {"eV": -0.26, "percent_on_the_guest": 0}, "lowest_empty_orbital": {"eV": 1.86, "percent_on_the_guest": 15}}, "+1": {"nearest_atoms_Å": {"Se": [2.68, 2.71, 2.72, 2.78, 2.79, 2.82], "In": [3.22]}, "largest_move_of_a_host_atom_Å": 0.38, "the_cell's_moment_μB": 5, "moment_on_the_guest_μB": 3.92, "highest_filled_orbital": {"eV": 1.22, "percent_on_the_guest": 14}, "lowest_empty_orbital": {"eV": 2.05, "percent_on_the_guest": 9}}, "0": {"nearest_atoms_Å": {"Se": [2.49, 2.53, 2.66, 2.79, 2.92, 3.0]}, "largest_move_of_a_host_atom_Å": 0.5, "the_cell's_moment_μB": 4, "moment_on_the_guest_μB": 3.75, "highest_filled_orbital": {"eV": 0.88, "percent_on_the_guest": 7}, "lowest_empty_orbital": {"eV": 2.26, "percent_on_the_guest": 2}}}}}, "structure": {"host": {"relaxed_in": "r²SCAN+rVV10", "relaxed_by": "our DFT code", "cell": {"a": 4.019, "c": 25.252}, "sites": [["In", "3a", 0, 0, 0], ["In", "3a", 0, 0, 0.1103], ["Se", "3a", 0, 0, 0.2832], ["Se", "3a", 0, 0, 0.4938]], "starting_structure": "a calculated one from the Materials Project"}, "defect_in_r²SCAN+rVV10": {"supercell_vectors_Å": [[-8.038, 2.32, -8.417], [-2.01, -8.122, -8.417], [-10.048, 1.16, 8.417]], "the_16_nearest_atoms_from_the_guest_by_charge_Å": {"+2": [["Se", -0.03, 2.11, 1.55], ["Se", 1.86, 1.0, -1.64], ["Se", 1.86, -1.17, 1.55], ["Se", -1.9, -1.16, 1.52], ["Se", -1.95, 1.02, -1.65], ["Se", -0.03, -2.34, -1.62], ["In", -0.03, -0.08, 3.12], ["In", -0.05, 2.28, -3.02], ["In", 2.0, -1.3, -3.0], ["In", -2.06, -1.29, -2.98], ["Se", -0.02, 4.52, -1.63], ["Se", 3.99, 2.24, 1.49], ["In", 2.01, 3.41, 2.76], ["In", -2.11, 3.4, 2.72], ["In", 4.01, -0.07, 2.76], ["In", -4.07, -0.06, 2.72]], "+1": [["Se", 0.0, 2.09, 1.52], ["Se", -1.87, -1.17, 1.48], ["Se", 1.88, -1.19, 1.48], ["Se", 1.89, 1.0, -1.65], ["Se", -1.9, 0.99, -1.66], ["Se", 0.03, -2.34, -1.64], ["In", 0.01, -0.11, 3.06], ["In", -0.01, 2.26, -3.03], ["In", -2.0, -1.3, -3.0], ["In", 2.03, -1.28, -3.02], ["In", -2.05, 3.38, 2.69], ["In", 2.02, 3.38, 2.73], ["Se", 0.02, 4.52, -1.67], ["Se", 4.02, 2.22, 1.46], ["In", -4.02, -0.08, 2.68], ["In", 4.01, -0.1, 2.72]], "0": [["In", -0.09, -2.18, 1.5], ["In", 1.84, 1.17, -1.51], ["In", 1.85, 1.17, 1.5], ["In", -1.92, 1.11, 1.46], ["In", -0.09, -2.19, -1.5], ["In", -1.93, 1.1, -1.47], ["Se", -0.05, 0.01, -3.02], ["Se", -0.03, 0.03, 3.03], ["Se", 3.95, 0.05, -2.64], ["In", 3.94, -2.28, 1.38], ["Se", 3.96, 0.05, 2.64], ["Se", 1.94, -3.45, 2.64], ["Se", 1.93, -3.47, -2.63], ["In", 3.95, -2.28, -1.4], ["Se", 1.95, 3.53, 2.66], ["Se", -2.06, 3.49, 2.64]]}}}, "notes": {"on all the methods": ["Charges from +4 to −4 were calculated, in a supercell of 48 atoms whose images lie 11.9 Å apart. There, at one mean-value k-point, away from Γ, VASP relaxed 138 defect structures with PBEsol, and then, with r²SCAN+rVV10, the best at each charge that the defect held. A relaxation stops, often at its first step in the second functional, once it is predicted to gain under 4 meV more in the first or 8 meV in the second (16 after its first step), and that gain is counted. One that runs out of steps may have up to 50 meV left. The size correction (after Kumagai and Oba) uses a static permittivity of 7.6 to 10.7 by axis. Of the structures in PBEsol, 48 began from random places, at charges of +2, +1, 0 and −1. Where PBEsol left other forms near the best there, the lowest few were relaxed in r²SCAN+rVV10 too. Last, 14 in PBEsol began from the best structure of a nearby charge. That stage, with its finds carried to nearby charges, lowered the first supercell's own state by 0.15 eV at −1, 0.57 eV at −2 and 0.19 eV at −3. Since the first supercell's size can decide between close structures, three more of them, at charges of +2 and +1, were relaxed in r²SCAN+rVV10 in a larger one too. No clearly lower state came of that.", "Only its likeliest places and some random ones were calculated, so a lower one may have been missed.", "A guest that takes a host atom's site, and leaves that atom between the others, can count as this defect too, but the search often misses such forms. The values aren't compared with those of the two as separate defects, which may cost less.", "Only the nearest neighbours are listed, so longer bonds may be left out.", "Every value leaves out spin–orbit coupling, which in r²SCAN+rVV10 narrows the host's gap by 0.02 eV (3%).", "The host was relaxed with its symmetry kept. On a coarser k-mesh that both codes took, VASP's gap with the supercell's PAW files differs from our DFT code's in HSE06 by −0.017 eV (−1.5%), and in DD-RSH-CAM by −0.008 eV (−0.5%).", "DD-RSH-CAM's share of exact exchange comes from the electronic permittivity in r²SCAN, and wasn't made self-consistent. Fitted to the screening in the random-phase approximation on r²SCAN's bands, its inverse range is 1.18 Å⁻¹.", "The search can still miss a lower structure. In 91 settled defects of a random sample, twelve further random starting structures at each charge that they held lowered the least energy at some Fermi level by over 0.1 eV in 11, in r²SCAN's first supercell. The median of those falls was 0.4 eV (17% of the gap), and the largest 1.9 eV. Counting unstable charges too, 27 of 424 states fell by over 0.1 eV. This record's values include no such further random structures.", "At a charge of −1 and −3, the stage with random starts replaced the search's earlier state, for a gain of under 0.5 eV. That earlier state didn't go on to any larger supercell or hybrid, where it could be the lower. ", "To scale any error here, 0.1 eV is 8.7% of this crystal's gap in HSE06. The tests and other runs of ours that the methods' notes cite mostly used earlier builds of the programs."], "on r²SCAN+rVV10": ["Aligned by the mean electrostatic potential, HSE06's valence-band top lies 0.20 eV below r²SCAN+rVV10's, and its conduction-band bottom 0.17 eV above r²SCAN+rVV10's, whose gap is 0.79 eV with the supercell's settings. Unless it is said below, a deep level stays put while those edges move, so its depth changes by that edge's shift.", "With r²SCAN+rVV10, VASP also relaxed the states that are stable or nearly so in a larger supercell, of 128 atoms whose images lie 16.1 Å apart, and corrected them likewise. That changed their energies by −0.05 eV at +2, +0.01 eV at +1, +0.01 eV at 0 and +0.03 eV at −1. In that cell they and the perfect crystal were last relaxed with four k-points in place of one, which by itself changed their energies by up to 0.01 eV. The results include those changes, while the structures and the relaxation that follows a capture are the first cell's. Any other charge takes the change of the nearest one that was repeated. Counting from the valence-band top, the first cell alone gave (+2/+1) at 0.34 eV; (+1/0) at 0.97 eV.", "No negative state was found to be stable in the gap (though the crossing (0/−1) lies only 0.29 eV inside the conduction band).", "At a charge of +2, with four unpaired electrons and 92% of the atoms' spin on one Fe, it has 6 Se at 2.62 to 2.84 Å and 1 In at 3.12 Å. At a charge of +1, with three unpaired electrons and 97% of the atoms' spin on one Fe, it has 6 Se at 2.58 to 2.86 Å and 1 In at 3.07 Å. At a charge of 0, with two unpaired electrons and 92% of the atoms' spin on one Fe, it has 6 In at 2.65 Å and 2 Se at 3.03 Å.", "At a charge of +2 the defect can capture an electron from the conduction-band bottom, which frees 0.76 eV. The atoms then move, by 1.7 amu^½ Å in mass-weighted distance, and give 0.09 eV to phonons, so the emission peaks at 0.66 eV. Of that relaxation, 0.04 eV is the correction for the cell's size, mostly for the ions' polarisation beyond it. The motion and its forces are only those within the cell. They relax too little within the cell for the phonons' energy to be told from noise, but by a classical estimate the band is 0.16 eV wide at half its height at 300 K. As it came, that energy is 18 meV, for a Huang–Rhys factor of 5.0, which is only for information. The two states' parabolas cross 1.2 eV up, which is the classical barrier to capture without light. Any error in HSE06's gap passes into these energies. This isn't the light of a transition within Fe's own d or f shells, which wasn't calculated. With so little relaxation the barrier can't be told from noise either. In our tests of an earlier version of this method in GaN, emission peaks were 0.15 to 0.9 eV too low, or 4 to 26% of its gap. This capture's relaxation rests on one k-point in the first supercell, and has no usable check on more. ", "Where Fe has a partly filled d or f shell, its levels are less sure, since r²SCAN misplaces such a shell.", "With the Fermi level at the valence-band top, the formation energy is 5.56 eV at a charge of −2, 7.92 eV at −3 and 10.30 eV at −4. By these runs those charges are never stable, and in a larger cell the defect may not keep them.", "No formation energy is given at a charge of +4, where the spin that lay lowest in PBEsol had some of its charge in a band, so that the one that was kept may be an excited state.", "At a charge of +3, where it isn't stable, the last carriers may be the band's own, which only so small a cell holds near the defect. The size correction reaches 1.6 eV in the first supercell, so the energy at a charge of +3 is less sure.", "The chemical potentials rest on energies at 0 K in r²SCAN+rVV10, by our DFT code, of the elements, the host and any competing phases, each relaxed within its symmetry and searched for lower magnetic states in small cells. Those phases were picked from lists of known and predicted crystals by earlier calculations and learned potentials' estimates, so one may have been missed. Unmeasured cells that seem to be only the host with a little of the guest weren't counted."], "on HSE06": ["Our DFT code then relaxed the perfect cell and 13 of the defect's structures in HSE06, on the same lattice but without dispersion forces. The perfect cell's atoms moved by up to 0.02 Å, which gained 0.04 eV, and the defect's structures were given the same moves beforehand. The valence-band top and the gap of 1.15 eV are HSE06's by our DFT code for the crystal's own cell, whose atoms were relaxed likewise, but on a k-mesh and with its symmetry kept. That narrowed the gap by 0.01 eV.", "At each structure's end our DFT code searched for a lower electronic state, with the net spin free. The atoms were held in that search, so it can miss a state that is lower only once they have moved. For the states that count it found none more than 0.03 eV lower.", "At a charge of +1 the defect was also relaxed from the structure and spin that it has in DD-RSH-CAM, which gave no clearly lower state that it holds tightly.", "With r²SCAN+rVV10, VASP also relaxed the states that are stable or nearly so in a larger supercell, of 128 atoms whose images lie 16.1 Å apart, and corrected them likewise. That changed their energies by −0.05 eV at +2, +0.01 eV at +1, +0.01 eV at 0 and +0.03 eV at −1. In that cell they and the perfect crystal were last relaxed with four k-points in place of one, which by itself changed their energies by up to 0.01 eV. HSE06 wasn't run in that cell, and its energies at those charges are given the same changes. Any other charge takes the change of the nearest one that was repeated.", "As the Fermi level rises through the gap, the defect's charge goes from +2 to +1, then 0. (+2/+1) lies 0.68 eV above the valence-band top and 0.46 eV below the conduction-band bottom. (+1/0) isn't settled: at a charge of 0, a further electron may well be held like the one before it, but this method can't show by how much. It isn't known whether the defect can turn negative.", "Counting from the valence-band top, the study from r²SCAN+rVV10's energies, in HSE06's gap of 1.16 eV on r²SCAN's structure, has (+2/+1) at 0.40 eV; (+1/0) at 0.96 eV.", "At a charge of +2, with four unpaired electrons and 91% of the atoms' spin on one Fe, it has 6 Se at 2.66 to 2.85 Å and 1 In at 3.15 Å. At a charge of +1, with three unpaired electrons and 95% of the atoms' spin on one Fe, it has 6 Se at 2.62 to 2.88 Å and 1 In at 3.06 Å.", "In HSE06 some of the charge is in a band at a charge of +4 and +3, so those are left out.", "The defect's own relaxation in HSE06 gained 0.01 eV at +2, 0.03 eV at +1, 0.13 eV at 0, 0.06 eV at −1, 0.25 eV at −2, 0.07 eV at −3 and 0.35 eV at −4.", "At a charge of +1 the defect can capture a hole from the valence-band top, which frees 0.68 eV. The atoms then move, by 1.8 amu^½ Å in mass-weighted distance, and give 0.14 eV to phonons, so the emission peaks at 0.54 eV. Of that relaxation, 0.08 eV is the correction for the cell's size, mostly for the ions' polarisation beyond it. The motion and its forces are only those within the cell. They relax too little within the cell for the phonons' energy to be told from noise, but by a classical estimate the band is 0.20 eV wide at half its height at 300 K. As it came, that energy is 19 meV, for a Huang–Rhys factor of 7.6, which is only for information. The two states' parabolas cross 0.50 eV up, which is the classical barrier to capture without light. Any error in HSE06's gap passes into these energies. This isn't the light of a transition within Fe's own d or f shells, which wasn't calculated. With so little relaxation the barrier can't be told from noise either. This hybrid's light, as it's calculated here, wasn't checked against measurement. This capture's relaxation rests on one k-point in the first supercell, and has no usable check on more. ", "Where Fe has a partly filled d or f shell, its levels are less sure, since its starting structures and spins come from semilocal functionals, and a hybrid too can misplace such a shell.", "These further numbers aren't settled. By HSE06's own states, at +4, +3, +2, +1, 0, −1, −2, −3 and −4, (+1/0) lies 0.22 eV inside the conduction band."], "on DD-RSH-CAM": ["Our DFT code then relaxed the perfect cell and 13 of the defect's structures in DD-RSH-CAM, on the same lattice but without dispersion forces. The perfect cell's atoms moved by up to 0.01 Å, which gained 0.04 eV, and the defect's structures were given the same moves beforehand. The valence-band top and the gap of 1.45 eV are DD-RSH-CAM's by our DFT code for the crystal's own cell, whose atoms were relaxed likewise, but on a k-mesh and with its symmetry kept. That narrowed the gap by 0.03 eV. DD-RSH-CAM's share of exact exchange falls from 100% at short range to 14% at long range, which is the inverse of the crystal's electronic permittivity, and is half way between at 0.4 Å.", "At each structure's end our DFT code searched for a lower electronic state, with the net spin free. The atoms were held in that search, so it can miss a state that is lower only once they have moved. At a charge of +1 the state that counts is that search's, with five unpaired electrons, and lies 0.59 eV below the state with three unpaired electrons from which the search began, which is part of its gain on relaxing. At a charge of −3 the state that counts is that search's, with three unpaired electrons, and lies 0.35 eV below the state with one unpaired electron from which the search began, which is part of its gain on relaxing.", "At a charge of +1 the defect was also relaxed from the structure and spin that it has in HSE06, which gave no clearly lower state that it holds tightly.", "With r²SCAN+rVV10, VASP also relaxed the states that are stable or nearly so in a larger supercell, of 128 atoms whose images lie 16.1 Å apart, and corrected them likewise. That changed their energies by −0.05 eV at +2, +0.01 eV at +1, +0.01 eV at 0 and +0.03 eV at −1. In that cell they and the perfect crystal were last relaxed with four k-points in place of one, which by itself changed their energies by up to 0.01 eV. DD-RSH-CAM wasn't run in that cell, and its energies at those charges are given the same changes. Any other charge takes the change of the nearest one that was repeated.", "As the Fermi level rises through the gap, the defect's charge goes from +2 to +1, then 0. (+2/+1) lies 1.20 eV above the valence-band top and 0.25 eV below the conduction-band bottom. (+1/0) lies 1.35 eV above the valence-band top and 0.10 eV below the conduction-band bottom. No negative state was found to be stable in the gap.", "Counting from the valence-band top, the study from r²SCAN+rVV10's energies, in HSE06's gap of 1.2 eV, has (+2/+1) at 0.40 eV; (+1/0) at 0.96 eV. That puts (+2/+1) 0.76 eV and (+1/0) 0.19 eV below HSE06's conduction-band bottom.", "At a charge of +2, with four unpaired electrons and 95% of the atoms' spin on one Fe, it has 6 Se at 2.71 to 2.84 Å and 1 In at 3.20 Å. At a charge of +1, with five unpaired electrons and 78% of the atoms' spin on one Fe, it has 6 Se at 2.68 to 2.82 Å and 1 In at 3.22 Å. At a charge of 0, with four unpaired electrons and 93% of the atoms' spin on one Fe, it has 6 Se at 2.49 to 3.00 Å.", "In DD-RSH-CAM some of the charge is in a band at a charge of +4 and +3, so those are left out.", "The defect's own relaxation in DD-RSH-CAM gained 0.05 eV at +2, 0.66 eV at +1, 0.23 eV at 0, 0.67 eV at −1, 0.60 eV at −2, 1.18 eV at −3 and 0.43 eV at −4.", "At a charge of +1 the defect can capture a hole from the valence-band top, which frees 1.20 eV. The atoms then move, by 3.1 amu^½ Å in mass-weighted distance, and give 0.18 eV to phonons, so the emission peaks at 1.02 eV. Of that relaxation, 0.07 eV is the correction for the cell's size, mostly for the ions' polarisation beyond it. The motion and its forces are only those within the cell. By the forces that set off that motion, the phonons' mean energy is 17 meV, and so the Huang–Rhys factor is 11. That makes the band 0.13 eV wide at half its height in the cold, and 0.23 eV at 300 K. The two states' parabolas cross 1.5 eV up, which is the classical barrier to capture without light. Any error in DD-RSH-CAM's gap passes into these energies. Stiff modes rule the phonons' mean energy, so the Huang–Rhys factor is a lower bound. This isn't the light of a transition within Fe's own d or f shells, which wasn't calculated. This hybrid's light, as it's calculated here, wasn't checked against measurement. This capture's relaxation rests on one k-point in the first supercell, and has no usable check on more. ", "Where Fe has a partly filled d or f shell, its levels are less sure, since its starting structures and spins come from semilocal functionals, and a hybrid too can misplace such a shell.", "The charge +1 is stable by only 0.08 eV, which is within this method's error, so it may not be stable at all."]}, "run_times": ["HSE06 single point, with a search for lower states, in our DFT code, 2 runs (48 to 49 atoms): 1,080 to 1,245 s each on 8 vCPUs (AMD EPYC, Intel Xeon).", "HSE06 relaxation, with a search for lower states, in our DFT code, 15 runs (48 to 49 atoms): 466 to 7,772 s each on 8 vCPUs (AMD EPYC, Intel Xeon).", "HSE06 band edges of the host in our DFT code, 2 runs (4 atoms): 15 to 27 s each on 16 vCPUs (AMD EPYC, Intel Xeon).", "HSE06 relaxation of the host's own cell in our DFT code (4 atoms): 19 s on 8 vCPUs (Intel Xeon).", "DD-RSH-CAM single point, with a search for lower states, in our DFT code, 2 runs (48 to 49 atoms): 821 to 4,532 s each on 8 vCPUs (AMD EPYC, Intel Xeon).", "DD-RSH-CAM relaxation, with a search for lower states, in our DFT code, 15 runs (48 to 49 atoms): 486 to 28,297 s each on 8 vCPUs (AMD EPYC, Intel Xeon).", "DD-RSH-CAM band edges of the host in our DFT code, 2 runs (4 atoms): 19 to 27 s each on 16 vCPUs (AMD EPYC).", "DD-RSH-CAM relaxation of the host's own cell in our DFT code (4 atoms): 23 s on 8 vCPUs (Intel Xeon).", "HSE06 single point of a reference in our DFT code (1 atoms): 43 s on 8 vCPUs (AMD EPYC).", "r²SCAN+rVV10 single point, with a search for lower states, in our DFT code, 4 runs (48 to 49 atoms): 58 to 314 s each on 8 vCPUs (AMD EPYC, Intel Xeon).", "r²SCAN+rVV10 single point of a reference in our DFT code (1 atoms): 4 s on 8 vCPUs (AMD EPYC)."]}